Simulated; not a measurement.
{"formula": "ZnB12O14(OH)10", "space_group": "P2_1/c", "property": "relaxed structure and ground state", "method": {"name": "r²SCAN+D3", "program": "dft", "in_general": "The crystal is relaxed with density functional theory in a plane-wave PAW code, using r²SCAN+D3, with spin. That is r²SCAN, a meta-GGA functional, with the D3(BJ) correction for dispersion forces. DFT starts from a learned potential's guess (PET-MAD or PET-OMat) where that lies near the starting structure, and from the starting structure too where the guess goes far. A few collinear magnetic orders are tried wherever a moment survives, and the relaxation keeps the starting symmetry unless such an order lowers it. All this is at 0 K, for perfectly ordered crystals, without zero-point energy, spin–orbit coupling or a Hubbard U. D3 adds an attraction between pairs of atoms, whose strength goes by their elements and their numbers of neighbours. It is used with Becke–Johnson damping and without its three-body term. D4 has one, but its pair terms differ too, since they depend on charges and have other fitted numbers. In the binding between layers, chains or molecules, that difference outweighed the triples in about half of 38 crystals that we compared. For some elements the pairs' strength can change abruptly with the number of neighbours, which put steps of up to 75 meV per atom in the energies of their measured crystals as we scaled the cells. Such steps turned up with Cr, Mn, Fe, Co, Ni, Ge, Mo, Tc, Ru, Pd, In, Sn, W, Re, Tl and Pb, though seldom with some of them."}, "structure": {"cell": {"a": 11.442, "b": 8.532, "c": 8.627, "beta": 102.56}, "sites": [["Zn", "2a", 0, 0, 0], ["H", "4e", 0.1828, 0.1172, 0.3498], ["H", "4e", 0.2097, 0.641, 0.5061], ["H", "4e", 0.2645, 0.5929, 0.0676], ["H", "4e", 0.3235, 0.2252, 0.7031], ["H", "4e", 0.4103, 0.0983, 0.9304], ["B", "4e", 0.0206, 0.2478, 0.7519], ["B", "4e", 0.0857, 0.5175, 0.204], ["B", "4e", 0.1472, 0.204, 0.5576], ["B", "4e", 0.2823, 0.0399, 0.1398], ["B", "4e", 0.3499, 0.6012, 0.8958], ["B", "4e", 0.4736, 0.5985, 0.7074], ["O", "4e", 0.0109, 0.0786, 0.7686], ["O", "4e", 0.0503, 0.2127, 0.101], ["O", "4e", 0.0832, 0.6751, 0.2216], ["O", "4e", 0.1309, 0.2016, 0.3821], ["O", "4e", 0.1604, 0.4545, 0.1168], ["O", "4e", 0.1864, 0.5349, 0.5253], ["O", "4e", 0.2654, 0.2143, 0.1191], ["O", "4e", 0.2747, 0.0039, 0.3036], ["O", "4e", 0.3274, 0.6544, 0.0353], ["O", "4e", 0.398, 0.0006, 0.1101], ["O", "4e", 0.4204, 0.1416, 0.8288], ["O", "4e", 0.4497, 0.8462, 0.3473]], "relaxed_in": "r²SCAN+D3", "starting_structure": "a measured one from the Crystallography Open Database", "before_relaxation": {"space_group": "P2_1/c", "cell": {"a": 11.562, "b": 8.581, "c": 8.677, "beta": 102.61}, "sites": [["Zn", "2a", 0, 0, 0], ["H", "4e", 0.1726, 0.133, 0.361], ["H", "4e", 0.201, 0.619, 0.493], ["H", "4e", 0.2822, 0.594, 0.0649], ["H", "4e", 0.3103, 0.233, 0.683], ["H", "4e", 0.4172, 0.1012, 0.911], ["B", "4e", 0.0218, 0.2497, 0.7535], ["B", "4e", 0.0848, 0.5156, 0.2047], ["B", "4e", 0.147, 0.2046, 0.5599], ["B", "4e", 0.2821, 0.0395, 0.1416], ["B", "4e", 0.3512, 0.5973, 0.8976], ["B", "4e", 0.4724, 0.596, 0.7087], ["O", "4e", 0.0118, 0.0806, 0.7706], ["O", "4e", 0.0515, 0.2113, 0.1034], ["O", "4e", 0.0814, 0.6727, 0.2213], ["O", "4e", 0.1302, 0.2005, 0.3848], ["O", "4e", 0.1601, 0.4531, 0.1195], ["O", "4e", 0.1858, 0.5353, 0.5293], ["O", "4e", 0.2643, 0.2136, 0.1195], ["O", "4e", 0.2756, 0.0048, 0.3054], ["O", "4e", 0.3314, 0.6498, 0.037], ["O", "4e", 0.3965, 0.0004, 0.111], ["O", "4e", 0.4225, 0.1394, 0.8262], ["O", "4e", 0.4498, 0.8497, 0.3487]]}}, "values": {"volume_Å3_per_atom": 8.74, "density_g_per_cm3": 2.38, "formation_energy_eV_per_atom": -2.078, "band_gap_eV": 6.51, "least_direct_gap_eV": 6.51, "magnetic_order": "none"}, "measured": ["The calculation began from the structure of COD 1562654 (Yang et al., Journal of Solid State Chemistry, 2013, doi:10.1016/j.jssc.2013.02.017)."], "notes_on_the_results": {"notes": ["Relaxed ZnB₁₂O₁₄(OH)₁₀: space group P2_1/c, 94 atoms in the primitive cell, 8.74 Å³ per atom, 2.38 g/cm³", "Neighbours: Zn has 6 O (2 at 2.04, 2 at 2.12 and 2 at 2.14 Å) [ZnO₆ octahedron, angles 83 to 97°]. H1 and H4 have 1 O at 1.01 Å, and face 1 O at 1.54 to 1.55 Å (O–H···O 173 to 175°). H2 has 1 O at 0.97 Å, and faces 1 O at 2.19 Å (O–H···O 156°). H3 and H5 have 1 O at 0.98 Å, and face 1 O at 1.79 Å (O–H···O 171 to 174°). B1, B3 and B4 have 4 O at 1.42 to 1.56 Å. B2, B5 and B6 have 3 O at 1.35 to 1.39 Å. O1 and O2 have 2 B at 1.39 to 1.46 Å (118 to 119° apart) and 1 Zn at 2.04 to 2.14 Å. O3, O5, O8, O10 and O12 have 2 B at 1.35 to 1.47 Å (119 to 122° apart). O4 and O7 have 1 H at 1.01 Å and 2 B at 1.48 to 1.56 Å (B–O–B 125 to 129°). O6 has 1 H at 0.97 Å, 1 B at 1.45 Å and 1 Zn at 2.12 Å (B–O–Zn 127°). O9 and O11 have 1 H at 0.98 Å and 1 B at 1.36 to 1.37 Å.", "The strongest bonds, judged by their lengths, form layers, and the shortest contact between those is H–O at 1.55 Å. Between atoms other than H it is O–O at 2.56 Å.", "DFT ends in this structure both from the starting structure and from a learned potential's guess.", "Formation energy: −2.078 eV per atom, from hcp Zn (space group P6_3/mmc), H₂ molecules, α-rhombohedral B (space group R-3m) and O₂ molecules.", "Magnetism: no moments survive from a start with parallel spins.", "Band gap (r²SCAN+D3): 6.51 eV, direct, at Γ. The valence bands are as high at the zone-boundary point k = (0.5, 0, 0), to within 0.01 eV. Here k is in the reciprocal axes of the conventional cell."]}, "run_times": {"this_calculation": ["The learned potential PET-MAD, first guess at the structure, which DFT may not use (94 atoms): 59 s on 4 vCPUs (AMD EPYC).", "r²SCAN+D3 single point, 2 runs (94 atoms, 12 k-points, spin-polarised): 20 to 21 s each on 16 vCPUs (AMD EPYC).", "r²SCAN+D3 relaxation, 4 runs (94 atoms): from 14 s (12 k-points, 3 steps) to 60 s (54 k-points, 2 steps) on 16 vCPUs, summing to 2.3 min.", "r²SCAN+D3 single point with band energies, 2 runs (94 atoms, 12 k-points): 24 s (bands at 21 k-points) and 39 s (bands at 60 k-points) on 16 vCPUs (AMD EPYC).", "s-dftd3, D3 dispersion energies at several volumes (94 atoms): 1 s on 4 vCPUs (Intel Xeon).", "Together these used 69 vCPU-minutes."]}}